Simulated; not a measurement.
{"formula": "Cr5Os", "space_group": "P4/mmm", "property": "optical response and colour of a metal", "method": {"name": "r²SCAN", "program": "dft", "known_error": "In our tests on 21 metals, its reflectance near 633 nm missed the measured one by 4 percentage points in the median, but by 19 to 28 in copper, TiN and AuAl₂, and in an earlier test by 38 in VN."}, "notes": ["The spectrum is that of independent particles, without local fields or spin–orbit coupling. The free electrons' damping isn't calculated, but taken as 0.1 eV. The transitions between bands are smeared by 0.1 eV, and their lifetimes, which would smooth peaks and dips, are left out.", "A reflectance is a flat surface's at normal incidence, and the colour is that of its mirror reflection in daylight. They and ε are means over polarisations. The film is free-standing and has that mean ε, and the sunlight is AM1.5G. The sphere is far smaller than the wavelength, and a value for a range is a mean over photon energy.", "These are the figures of the magnetic order that is given, and can change much with that order. The plasma energy and colour can be far off if the moments are false.", "The lowest plasmon is taken as the first energy at which ε₁ rises through zero with an ε₂ under 2, or under 5 if that zero is sharp. The strongest peak of energy loss can lie far higher. Over 8 eV ε₁ often grazes zero, so the plasmon can be many eV wide, and another zero could have counted. Its energy hasn't been tested against measurement.", "The remaining notes are on the crystal's structure and ground state.", "r²SCAN puts the magnetic metals Cr, Fe and Co too low in energy beside many of their compounds, so one that has been made can seem unstable, most of all where that element is among its competing phases.", "r²SCAN can give a metal moments that are too large, or that the real one lacks, and can choose the wrong order."], "structure": {"cell": {"a": 2.924, "c": 9.032}, "sites": [["Cr", "1a", 0, 0, 0], ["Cr", "2g", 0, 0, 0.3226], ["Cr", "2h", 0.5, 0.5, 0.1635], ["Os", "1d", 0.5, 0.5, 0.5]], "relaxed_in": "r²SCAN", "starting_structure": "a calculated one from the Alexandria database"}, "values": {"unscreened_plasma_energy_of_free_electrons_eV": 2.87, "least_unscreened_plasma_energy_over_polarisations_eV": 2.28, "polarisation_of_plasmon_and_onset": "across c", "lowest_plasmon_eV": 12.8, "interband_onset_eV": null, "reflectance_percent": {"450 nm": 59, "550 nm": 59, "633 nm": 58, "650 nm": 57}, "permittivity_at_633_nm": {"ε1": 21, "ε2": 34}, "interband_ε2": {"0.5 eV": 44, "0.75 eV": 25, "1 eV": 23, "1.25 eV": 23, "1.5 eV": 23, "2 eV": 34, "3 eV": 32, "5 eV": 13}, "colour_CIELAB": {"L*": 81, "a*": 0, "b*": 0, "C*": 1}, "sunlight_absorbed_by_an_opaque_piece_percent": 44, "daylight_through_a_10_nm_film_percent": 11, "width_of_hyperbolic_range_eV": 0.0, "absorption_of_a_small_sphere_in_water_um2_per_um3": {"400 to 700 nm": 6.6, "700 to 1350 nm": 2.6}, "mean_interband_ε2_from_800_to_2500_nm": 26}, "ground_state": {"method": "r²SCAN", "program": "dft", "energy_above_hull_meV_per_atom": 89, "magnetic_order": "ferrimagnetic"}, "notes_on_the_results": {"notes": ["The free electrons' plasma energy is 2.87 eV (3.1 across c and 2.3 along c). The plasmon is given for light polarised across c, where the crystal conducts best. That polarisation's ε₁ first rises through zero at 0.66 eV, but with an ε₂ of 35 that is too damped to count as a plasmon. The lowest zero that is sharp, or has little loss, is the plasmon at 12.80 eV.", "Up to 8 eV, the mean ε₂ of the transitions between bands has a local peak of 36 at 2.2 eV. For light polarised across c, the ε₂ of the transitions between bands is already over 1 at 0.3 eV, the lowest energy that is looked at, so no onset is given. A clear window, in which it stays under 1 just above the plasmon, is looked for only where the plasmon lies under 5 eV.", "At 633 nm, depending on the polarisation, it reflects 57% across c and 59% along c, a contrast of 2 points.", "The absorption of a small sphere of it in water has no strong, clear peak between 0.5 and 5 eV, but rises to 33 μm² per μm³ by 5 eV. The sphere's plasmon needs ε₁ near −3.5 and a small ε₂.", "From 0.34 eV to 0.66 eV, ε₁ is negative for one polarisation and positive for another, and that is the widest of several such stretches. But to count as hyperbolic it has to be larger in size than ε₂ in both, and no such range is 0.05 eV wide. Within that stretch it comes nearest at 0.38 eV, where ε is −11 + 74i across c and 6.3 + 42i along c."]}, "run_times": {"this_property": ["r²SCAN single point with independent-particle optics (6 atoms, 1,152 k-points, 101 bands, k·p interpolation between the k-points, spin-polarised): 4.4 min on 4 vCPUs (Intel Xeon)."]}}